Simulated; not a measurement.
{"material": "Sb₂Te₂Se on HfSe₂", "family": "stacked monolayers of unlike semiconductors", "design": {"first": "HfSe2", "second": "Sb2Te2Se"}, "what": "The band offsets of one monolayer on another. The barrier for an electron is the second sheet's conduction edge less the first's, and for a hole the first's valence edge less the second's. Where a sheet's two faces are of different elements, the one named last faces the other sheet. A polar sheet's free structure may be given either way up. No sheet's stability was tested. Structures are Cartesian, in Å.", "method": "Each free sheet is relaxed in r²SCAN+rVV10 within its structure type, after a rough relaxation in PBEsol. Its band edges against the vacuum are HSE06's, with r²SCAN's shift by spin–orbit coupling. A slightly strained common cell, relaxed in r²SCAN+rVV10, adds the dipole that joining makes. It stands for a twisted or incommensurate stack, on which the spacing and binding depend. The sheets' mixing of states and screening of each other are left out, as are excitons, and an alloy is one ordered cell. All is in VASP, without spin polarisation.", "check_against_measurements": {"summary": "No barrier for electrons was scored against a measurement in this family. Five between dichalcogenides of Mo, W or Pt were missed by 0.07 eV on average (Baranowski 2017, Li 2021, Catanzaro 2023, Zhao 2024, Zhang 2025). The one that was found for another sheet, from MoS₂ into BN, is converted from two measurements for holes that disagree (Xing 2020, Huberich 2026), and the calculation is 1.3 eV under their mean. The barrier for holes failed its check, mostly through doubtful measurements that it missed by up to 2.8 eV, as from WSe₂ into SnS₂ (Zribi 2019). It was 0.4 to 0.5 eV too small into BN from three dichalcogenides (Ulstrup 2019, Sushko 2020, Magorrian 2022), and 0.4 too large from MoSe₂ into PbI₂ (Xiao 2020). From WS₂ into GaS it is 0.97 eV, against 0.58 for stoichiometric GaS and 0.92 for a sulphur-poor film (Lu 2021). The least change below is a guess from those misses. No binding energy was checked.", "properties": {"barrier for electrons": {"bar": "unchecked", "least_change_taken_as_resolved": "0.6 eV"}}, "failed": {"barrier for holes": "an error in a change of 1.12 eV, against a bar of 0.35 and 1.07 for predicting no change, mostly through three doubtful measurements among nine"}}, "caution": "Some of these results are doubtful; see the notes after them.", "first": {"name": "HfSe2", "formula": "HfSe2", "structure_type": "octahedra, like CdI₂", "edges_against_the_facing_vacuum_eV": {"r2SCAN": {"valence": -5.887, "conduction": -4.928}, "HSE06": {"valence": -6.115, "conduction": -4.794}, "HSE06_with_spin_orbit_shift": {"valence": -5.924, "conduction": -4.792}}, "edges_in_this_cell's_zone": ["Γ", "M"], "gap_eV": 1.132, "least_direct_gap_eV": 2.052, "vacuum_rise_from_far_to_facing_side_eV": -0.0, "before_relaxing": {"symbols": ["Se", "Hf", "Se"], "cell": [[3.861, 0.0, 0.0], [-1.9305, 3.343724, 0.0], [0.0, 0.0, 17.046895]], "positions": [[-0.0, 2.229149, 7.0], [0.0, 0.0, 8.523448], [1.9305, 1.114575, 10.046895]]}, "relaxed": {"symbols": ["Se", "Hf", "Se"], "cell": [[3.752469, 0.0, 0.0], [-1.876235, 3.249734, 0.0], [0.0, 0.0, 17.114778]], "positions": [[-0.0, 2.166489, 7.0], [-0.0, 0.0, 8.557389], [1.876235, 1.083245, 10.114778]]}}, "second": {"name": "Sb2Te2Se", "formula": "Sb2Te2Se", "structure_type": "five planes, like Bi₂Te₃", "edges_against_the_facing_vacuum_eV": {"r2SCAN": {"valence": -5.104, "conduction": -4.239}, "HSE06": {"valence": -5.261, "conduction": -4.224}, "HSE06_with_spin_orbit_shift": {"valence": -5.204, "conduction": -4.442}}, "edges_in_this_cell's_zone": ["0.13 Å⁻¹ from Γ", "Γ"], "gap_eV": 0.762, "least_direct_gap_eV": 0.949, "vacuum_rise_from_far_to_facing_side_eV": 0.0, "before_relaxing": {"symbols": ["Te", "Sb", "Se", "Sb", "Te"], "cell": [[4.245, 0.0, 0.0], [-2.1225, 3.676278, 0.0], [0.0, 0.0, 18.845763]], "positions": [[0.0, 0.0, 7.0], [0.0, 2.450852, 8.415], [2.1225, 1.225426, 9.422881], [0.0, 0.0, 10.430763], [0.0, 2.450852, 11.845763]]}, "relaxed": {"symbols": ["Te", "Sb", "Se", "Sb", "Te"], "cell": [[4.186684, 0.0, 0.0], [-2.093342, 3.625775, 0.0], [0.0, 0.0, 21.052656]], "positions": [[0.0, 0.0, 7.0], [0.0, 2.417183, 8.733736], [2.093342, 1.208592, 10.526328], [-0.0, 0.0, 12.31892], [0.0, 2.417183, 14.052656]]}}, "alignment": "type II, with electrons in HfSe₂ and holes in Sb₂Te₂Se, 0.54 eV apart", "barriers_from_first_into_second_eV": {"electron": 0.224, "hole": -0.594}, "stack": {"principal_strains": [[-0.0167, -0.0167], [0.0176, 0.0176]], "spacing_A": 3.517, "rigid_binding_meV_per_A2": 14.64, "rise_of_second_sheet_by_the_dipole_eV": -0.126, "before_relaxing": {"symbols": ["Se", "Hf", "Se", "Se", "Hf", "Se", "Se", "Hf", "Se", "Se", "Hf", "Se", "Te", "Sb", "Se", "Sb", "Te", "Te", "Sb", "Se", "Sb", "Te", "Te", "Sb", "Se", "Sb", "Te"], "cell": [[7.379331, 0.0, 0.0], [-3.689666, 6.390689, 0.0], [0.0, 0.0, 27.596434]], "positions": [[0.0, 2.130229, 7.0], [0.0, 0.0, 8.557389], [1.844833, 1.065115, 10.114778], [-1.844833, 5.325574, 7.0], [-1.844833, 3.195345, 8.557389], [0.0, 4.26046, 10.114778], [3.689666, 2.130229, 7.0], [3.689666, 0.0, 8.557389], [5.534499, 1.065115, 10.114778], [1.844833, 5.325574, 7.0], [1.844833, 3.195345, 8.557389], [3.689666, 4.26046, 10.114778], [3.999666, 2.30023, 20.596434], [2.769777, 0.17, 18.862698], [1.539888, 2.300229, 17.070106], [3.999666, 2.30023, 15.277514], [2.769777, 0.17, 13.543778], [0.31, 4.430459, 20.596434], [-0.919889, 2.30023, 18.862698], [-2.149778, 4.430459, 17.070106], [0.31, 4.430459, 15.277514], [-0.919889, 2.30023, 13.543778], [0.31, 0.17, 20.596434], [2.769777, 4.43046, 18.862698], [5.229554, 0.17, 17.070106], [0.31, 0.17, 15.277514], [2.769777, 4.43046, 13.543778]]}, "relaxed": {"symbols": ["Se", "Hf", "Se", "Se", "Hf", "Se", "Se", "Hf", "Se", "Se", "Hf", "Se", "Te", "Sb", "Se", "Sb", "Te", "Te", "Sb", "Se", "Sb", "Te", "Te", "Sb", "Se", "Sb", "Te"], "cell": [[7.379331, 0.0, 0.0], [-3.689666, 6.390689, 0.0], [0.0, 0.0, 27.653248]], "positions": [[0.000788, 2.130783, 7.0], [-0.001487, 0.000904, 8.588355], [1.837821, 1.071713, 10.169703], [-1.843458, 5.324797, 7.004466], [-1.839158, 3.193203, 8.587127], [0.00175, 4.261279, 10.185449], [3.690298, 2.128992, 7.006393], [3.687733, -0.001126, 8.588128], [5.53063, 1.05893, 10.17623], [1.842544, 5.326874, 7.003044], [1.843399, 3.197406, 8.587015], [3.698668, 4.258568, 10.159697], [3.999311, 2.30037, 20.650974], [2.768223, 0.170282, 18.944362], [1.546564, 2.293362, 17.17288], [4.001924, 2.297325, 15.403983], [2.780507, 0.154421, 13.688664], [0.31001, 4.430489, 20.653248], [-0.919765, 2.300675, 18.945375], [-2.159041, 4.428313, 17.174604], [0.308362, 4.430553, 15.399211], [-0.908917, 2.310285, 13.682534], [0.310117, 0.169214, 20.651833], [2.772057, 4.429452, 18.944583], [5.230808, 0.17986, 17.172144], [0.309013, 0.173192, 15.401896], [2.747954, 4.436777, 13.697495]]}}, "notes_on_the_results": {"warnings": ["One barrier is too near zero for this method to settle the type of alignment."]}, "run_times": ["r²SCAN+rVV10 relaxation of a free sheet in VASP, on 9×9 k-points (3 atoms): 416 s on 16 vCPUs (AMD EPYC).", "r²SCAN and HSE06 bands of a free sheet in VASP, on 12×12 k-points, 2 runs (3 to 5 atoms): 106 to 254 s each on 16 vCPUs (AMD EPYC, Intel Xeon).", "r²SCAN bands of a free sheet with spin–orbit coupling in VASP, on 24×24 k-points, 2 runs (3 to 5 atoms): 241 to 372 s each on 16 vCPUs (AMD EPYC).", "r²SCAN+rVV10 relaxation of a free sheet in VASP, on 8×8 k-points (5 atoms): 935 s on 16 vCPUs (AMD EPYC).", "r²SCAN+rVV10 search for the stack's spacing in VASP, on 3×3 k-points (27 atoms): 679 s on 16 vCPUs (Intel Xeon).", "r²SCAN+rVV10 relaxation of the stack in VASP, on 3×3 k-points (27 atoms): 1,299 s on 16 vCPUs (Intel Xeon).", "r²SCAN+rVV10 energy and dipole of the stack in VASP, on 3×3 k-points (27 atoms): 356 s on 16 vCPUs (AMD EPYC).", "r²SCAN+rVV10 energy and dipole of the stack's lower sheet in VASP, on 3×3 k-points (12 atoms): 288 s on 16 vCPUs (AMD EPYC).", "r²SCAN+rVV10 energy and dipole of the stack's upper sheet in VASP, on 3×3 k-points (15 atoms): 150 s on 16 vCPUs (AMD EPYC)."]}